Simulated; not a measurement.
{"formula": "RbNaRhCl6", "space_group": "P312", "property": "magnetic ordering temperature, exchange couplings and magnons", "method": {"name": "r²SCAN+rVV10 fit to collinear orders' energies, with a classical Monte Carlo", "program": "The DFT code and UppASD 6.0.2", "known_error": "On insulators in our tests, it came within a quarter of the measured ordering temperature for 8 of 17, and was mostly too high."}, "notes": ["These values belong to the calculated collinear order, which may well not be the real one, and another order would have others.", "The couplings are from the energies of collinear orders, with the relaxed crystal held. 10 runs were made, in cells of up to 36 atoms. The k-meshes have 45 to 90 points.", "The Curie–Weiss temperature is much rougher than an ordering temperature, and can have the wrong sign where couplings compete.", "A coupling's neighbours are the number of such pairs that an atom of its first site has, on average.", "With the same couplings, quantum spins S would have mean-field and Curie–Weiss temperatures (S + 1)/S times as large as these classical ones.", "The remaining notes are on the crystal's structure and ground state.", "Without a U, the gap in r²SCAN+rVV10 of a compound with moments on an open d shell can be several times too narrow.", "r²SCAN+rVV10 can choose the wrong magnetic order, or give one to a crystal that really has none."], "caution": "Some of these results are doubtful; see the notes after them.", "structure": {"cell": {"a": 6.709, "c": 6.842}, "sites": [["Rb", "1a", 0, 0, 0], ["Na", "1d", "1/3", "2/3", 0.5], ["Rh", "1f", "2/3", "1/3", 0.5], ["Cl", "6l", 0.3875, 0.0471, 0.6963]], "relaxed_in": "r²SCAN+rVV10", "starting_structure": "a calculated one from the Alexandria database"}, "values": {"neel_temperature_K": 7.1, "mean_field_temperature_K": 12, "curie_weiss_temperature_K": -5.5, "model_keeps_the_order": true, "magnon_bandwidth_meV": 6.9, "fastest_magnon_speed_km_per_s": 4.6, "slowest_magnon_speed_km_per_s": 1.9, "mean_spins_with_what_they_induce_μB": {"Rh": 1.0}, "chief_couplings": [{"pair": "Rh–Rh", "distance_Å": 6.71, "neighbours": 6, "spins": "parallel", "J_meV": 0.14}, {"pair": "Rh–Rh", "distance_Å": 6.84, "neighbours": 2, "spins": "opposed", "J_meV": -1.12}]}, "ground_state": {"method": "r²SCAN+rVV10", "program": "dft", "energy_above_hull_meV_per_atom": 99, "magnetic_order": "antiferromagnetic", "kind_of_order_is_decided_in_this_method": false}, "notes_on_the_results": {"notes": ["They are fitted to E = −Σ J e·e over pairs of unit vectors, so a positive J favours parallel spins. There are 2 couplings, out to 6.8 Å, which take in those of longer bonds. The fit misses the energies by 0.09 meV per spin, where those energies span 2.8 meV per spin. So large a misfit could hide weak couplings that matter, so the results are rough. In this method it is a metal, whose couplings can reach much further than these cells show, so the fit is rougher than an insulator's.", "All of one atom's couplings add up to: Rh +3.05 meV. In such a sum each counts as positive where it favours this order. In the model, parallel spins lie 2.2 meV per spin above this order, with the structure held.", "In the model this order is stable against every small turn, so no spiral, canting or other order lies lower.", "Moments this small change their size as they turn, which the model leaves out, so the temperatures may be wrong by a factor of two or more.", "The magnons are from linear spin-wave theory without anisotropy. The higher magnons would be broadened by the electrons' spin flips. The model holds these small moments at a fixed size, so its magnons may be far off.", "The remaining notes are on the crystal's structure and ground state.", "The magnetic order is undecided, since the lowest states are too close to rank with confidence.", "The Rh ions lie on a symmetry axis and, by a rough count from the net moment, may have their d level partly filled. Uniform strains that split it led to no clearly lower state, but no run started from a Jahn–Teller distortion that alternates from ion to ion. So r²SCAN+rVV10 could have missed a gap that needs such a distortion, or an order of the orbitals or charges.", "The ground state leaves out spin–orbit coupling, which is strong on Rh, and can change or remove the moments, and with them the order and any gap."]}, "run_times": {"this_property": ["r²SCAN+rVV10 single point, 10 runs (spin-polarised): from 18 s (18 atoms, 75 k-points) to 85 s (36 atoms, 45 k-points) on 16 vCPUs (Intel Xeon), summing to 7.2 min.", "UppASD, classical Heisenberg Monte Carlo temperature scan with the model's ground state and spin waves (2 spins and 8 couplings per cell, supercells of some thousands of spins): 14 s on 16 vCPUs (Intel Xeon).", "Together these used 2.0 vCPU-hours."]}}